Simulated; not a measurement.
{"formula": "Mg3PdGa3Si2", "space_group": "P-62m", "property": "relaxed structure and formation energy", "method": {"name": "r²SCAN", "program": "dft", "known_error": "On alloys and other crystals with few anions or none in our tests, it missed measured formation enthalpies by 0.05 eV per atom and volumes by 1.5% on average. Its competing phases and elements may have used any of our builds. Put on one zero, their energies agreed within 0.13 meV per atom in nine of ten, but about one magnetic run in fifty ended in another state."}, "notes": ["A learned potential took the relaxation's first steps, and DFT finished it. No distortion of lower symmetry was looked for, except any that an order of spins or orbitals brings, so the crystal may be unstable against one.", "The hull is built from a list of measured and predicted phases of these elements, in the same method. Most of those were relaxed by a learned potential and then loosely by DFT, which in a few left the potential's cell as it was.", "In our tests the cohesive energies of 22 transition metals missed by 0.4 eV per atom on average, and a compound carries its elements' errors in proportion.", "The states at the Fermi level are averaged over about 0.1 eV.", "Our list of phases has no other structure of this formula, so none was compared."], "structure": {"cell": {"a": 6.675, "c": 3.982}, "sites": [["Mg", "3f", 0.4056, 0, 0], ["Pd", "1a", 0, 0, 0], ["Ga", "3g", 0.7462, 0, 0.5], ["Si", "2d", "1/3", "2/3", 0.5]], "relaxed_in": "r²SCAN", "before_relaxation": {"source": "a calculated one from the Alexandria database", "space_group": "P-62m", "cell": {"a": 6.8, "c": 3.946}, "sites": [["Mg", "3f", 0.4023, 0, 0], ["Pd", "1a", 0, 0, 0], ["Ga", "3g", 0.7429, 0, 0.5], ["Si", "2d", "1/3", "2/3", 0.5]]}}, "values": {"formation_energy_eV_per_atom": -0.259, "energy_above_hull_meV_per_atom": 32, "cohesive_energy_eV_per_atom": 3.27, "band_gap_eV": 0.0, "states_at_fermi_level_per_eV_per_atom": 0.17, "unenhanced_sommerfeld_coefficient_mJ_per_K2_per_mol_of_atoms": 0.4, "density_g_per_cm3": 4.81, "volume_Å3_per_atom": 17.07, "magnetic_order": "none", "dimensions_of_bonding": 3, "is_polar": false, "nearest_neighbours_Å": {"Ga–Si": 2.53, "Pd–Ga": 2.61, "Mg–Pd": 2.71}, "neighbours": {"Mg": "1 Pd at 2.71 Å, 4 Si at 2.84 Å and 6 Ga (2 at 3.02 and 4 at 3.09 Å)", "Pd": "6 Ga at 2.61 Å and 3 Mg at 2.71 Å", "Ga": "2 Si at 2.53 Å, 2 Pd at 2.61 Å, 2 Ga at 2.93 Å and 6 Mg (2 at 3.02 and 4 at 3.09 Å)", "Si": "3 Ga at 2.53 Å and 6 Mg at 2.84 Å"}, "shortest_distances_of_other_pairs_Å": {"Mg–Mg": 3.51, "Si–Si": 3.85, "Pd–Pd": 3.98}, "lowest_mixture_of_other_formulas": [{"formula": "Mg2PdGa3", "space_group": "P6_3/mmc", "share_of_atoms": 0.667, "formation_energy_eV_per_atom": -0.386, "structure_is_from": "Alexandria"}, {"formula": "Mg2Si", "space_group": "Fm-3m", "share_of_atoms": 0.167, "formation_energy_eV_per_atom": -0.204, "structure_is_from": "the Materials Project"}, {"formula": "Si", "share_of_atoms": 0.167}], "energy_above_that_mixture_meV_per_atom": 32}, "notes_on_the_results": {"notes": ["The formation energy is relative to hcp Mg, fcc Pd (ferromagnetic in r²SCAN, unlike the real metal; the moments lower that metal by about 10 meV per Pd atom), α-Ga and diamond Si.", "No moments survive from a start with parallel spins."]}, "run_times": {"relaxation_and_ground_state": ["The learned potential PET-MAD, first guess at the structure, which DFT may not use (9 atoms): 17 s on 4 vCPUs (AMD EPYC).", "r²SCAN single point, 4 runs (9 atoms): from 6 s (243 k-points, light settings) to 19 s (832 k-points) on 4 vCPUs (AMD EPYC), summing to 51 s.", "r²SCAN relaxation (9 atoms, 324 k-points, 6 steps): 23 s on 4 vCPUs (AMD EPYC).", "r²SCAN relaxation (9 atoms, 832 k-points, 4 steps): 10 s on 16 vCPUs (AMD EPYC).", "r²SCAN single point with band energies (9 atoms, 360 k-points, bands at 144 k-points): 9 s on 16 vCPUs (AMD EPYC).", "Together these used 11 vCPU-minutes."]}}